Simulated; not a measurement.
{"formula": "Fe3Co2Ir4", "space_group": "C2/m", "property": "relaxed structure and formation energy", "method": {"name": "r²SCAN", "program": "dft", "known_error": "On magnetic metals in our tests, it missed measured formation enthalpies by 0.08 eV per atom and volumes by 2% on average. Its competing phases and elements may have used any of our builds. Put on one zero, their energies agreed within 0.13 meV per atom in nine of ten, but about one magnetic run in fifty ended in another state."}, "notes": ["A learned potential took the relaxation's first steps, and DFT finished it. No distortion of lower symmetry was looked for, except any that an order of spins or orbitals brings, so the crystal may be unstable against one.", "The values with spin–orbit coupling rest on a further run, with no atom moved and the spins started along c. All the others leave it out.", "The hull is built from a list of measured and predicted phases of these elements, in the same method. Most of those were relaxed by a learned potential and then loosely by DFT, which in a few left the potential's cell as it was.", "In our tests the cohesive energies of 22 transition metals missed by 0.4 eV per atom on average, and a compound carries its elements' errors in proportion.", "The states at the Fermi level are averaged over about 0.1 eV.", "A label such as Fe1 counts that element's sites, in the structure's order.", "The formation energy is relative to ferromagnetic bcc Fe, ferromagnetic fcc Co (lower in r²SCAN than its usual form) and fcc Ir.", "Our list of phases has no other structure of this formula, so none was compared.", "r²SCAN puts the magnetic metals Cr, Fe and Co too low in energy beside many of their compounds, so one that has been made can seem unstable, most of all where that element is among its competing phases. In our tests, the formation energies of CoSb, Co₂P, Zr₂Co, HfCo₂, FeGe, FeSi and Cr₃Si lay about 0.1 to 0.2 eV per atom above measured ones, but those of Pt's alloys with Cr or Fe (CrPt₃, FePt, FePt₃ and Fe₃Pt) lay about as far below.", "r²SCAN can give a metal moments that are too large, or that the real one lacks, and can choose the wrong order."], "structure": {"cell": {"a": 8.177, "b": 3.734, "c": 7.949, "beta": 106.74}, "sites": [["Fe", "2a", 0, 0, 0], ["Fe", "4i", 0.3326, 0, 0.4305], ["Co", "4i", 0.329, 0, 0.7737], ["Ir", "4i", 0.0109, 0, 0.339], ["Ir", "4i", 0.3356, 0, 0.1109]], "relaxed_in": "r²SCAN", "before_relaxation": {"source": "a calculated one from the Alexandria database", "space_group": "C2/m", "cell": {"a": 8.15, "b": 3.742, "c": 7.867, "beta": 106.87}, "sites": [["Fe", "2a", 0, 0, 0], ["Fe", "4i", 0.334, 0, 0.4402], ["Co", "4i", 0.3304, 0, 0.7757], ["Ir", "4i", 0.0095, 0, 0.3365], ["Ir", "4i", 0.3345, 0, 0.112]]}}, "values": {"formation_energy_eV_per_atom": -0.047, "energy_above_hull_meV_per_atom": 104, "cohesive_energy_eV_per_atom": 5.82, "band_gap_eV": 0.0, "states_at_fermi_level_per_eV_per_atom": 0.69, "unenhanced_sommerfeld_coefficient_mJ_per_K2_per_mol_of_atoms": 1.63, "density_g_per_cm3": 15.07, "volume_Å3_per_atom": 12.91, "magnetic_order": "antiferromagnetic", "kind_of_order_is_decided_in_this_method": true, "net_moment_μB_per_formula_unit": 0.0, "formation_energy_with_spin_orbit_eV_per_atom": -0.048, "band_gap_with_spin_orbit_eV": 0.0, "states_at_fermi_level_with_spin_orbit_per_eV_per_atom": 0.75, "dimensions_of_bonding": 3, "is_polar": false, "nearest_neighbours_Å": {"Fe–Ir": 2.52, "Fe–Co": 2.58}, "neighbours": {"Fe1": "8 Ir (4 at 2.60, 2 at 2.63 and 2 at 2.67 Å) and 4 Co at 2.69 Å [cuboctahedron]", "Fe2": "6 Ir at 2.52 to 2.67 Å, 3 Co (2 at 2.58 and 1 at 2.74 Å) and 3 Fe (1 at 2.64 and 2 at 2.72 Å) [cuboctahedron]", "Co": "5 Fe (2 at 2.58, 2 at 2.69 and 1 at 2.74 Å) and 7 Ir at 2.58 to 2.67 Å [cuboctahedron]", "Ir1": "6 Fe (1 at 2.52, 2 at 2.60 and 3 at 2.67 Å), 3 Co (2 at 2.58 and 1 at 2.66 Å) and 3 Ir (1 at 2.62 and 2 at 2.71 Å) [cuboctahedron]", "Ir2": "4 Fe (1 at 2.55, 2 at 2.60 and 1 at 2.63 Å), 4 Co (2 at 2.62, 1 at 2.63 and 1 at 2.67 Å) and 4 Ir (2 at 2.67 and 2 at 2.71 Å) [cuboctahedron]"}, "shortest_distances_of_other_pairs_Å": {"Co–Co": 3.73}, "lowest_mixture_of_other_formulas": [{"formula": "FeCo", "space_group": "Pm-3m", "share_of_atoms": 0.444, "formation_energy_eV_per_atom": -0.219, "structure_is_from": "the Materials Project"}, {"formula": "FeIr7", "space_group": "Fm-3m", "share_of_atoms": 0.444, "formation_energy_eV_per_atom": -0.071, "structure_is_from": "Alexandria"}, {"formula": "FeIr", "space_group": "Pm-3m", "share_of_atoms": 0.111, "formation_energy_eV_per_atom": -0.2, "structure_is_by_analogy": true}], "energy_above_that_mixture_meV_per_atom": 104}, "run_times": {"relaxation_and_ground_state": ["The learned potential PET-OMat, first guess at the structure, which DFT may not use (9 atoms): 8 s on 4 vCPUs (AMD EPYC).", "r²SCAN single point, 2 runs (9 atoms): 15 s (384 k-points, light settings) and 16 s (80 k-points, spin-polarised) on 4 vCPUs (AMD EPYC).", "r²SCAN single point, 32 runs (spin-polarised): from 10 s (9 atoms, 384 k-points, light settings) to 71 s (18 atoms, 480 k-points) on 16 vCPUs (AMD EPYC), summing to 12 min.", "r²SCAN relaxation, 6 runs (spin-polarised): from 19 s (9 atoms, 320 k-points, 9 steps) to 53 s (18 atoms, 192 k-points, 6 steps) on 16 vCPUs (AMD EPYC), summing to 3.5 min.", "r²SCAN single point with band energies (18 atoms, 480 k-points, bands at 286 k-points, spin-polarised): 75 s on 16 vCPUs (AMD EPYC).", "r²SCAN single point with density of states (18 atoms, 80 k-points, 640-point k-mesh for the density of states, spin-polarised): 33 s on 16 vCPUs (AMD EPYC).", "r²SCAN+SOC single point with density of states (18 atoms, 80 k-points, 640-point k-mesh for the density of states): 2.4 min on 16 vCPUs (AMD EPYC).", "Together these used 5.4 vCPU-hours."]}}